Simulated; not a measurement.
{"formula": "Ba2La2CoW2O12", "space_group": "R-3m", "property": "band gap and magnetic moments under pressure", "method": {"name": "r²SCAN+U (U = 2.3 eV on Co and 3 eV on W), from cells of slightly less and more volume with the shape and atoms relaxed, at 0 K", "program": "dft", "known_error": "In our tests of r²SCAN on nine mostly stiff crystals without moments, the gap's dE/d ln V was on average 1.0 eV from the measured one and its dE/dP 7 meV per GPa, though a soft crystal's error per GPa can be many times that, and those tests say nothing of a magnet's slopes."}, "notes": ["The slopes leave out spin–orbit coupling, which can change them.", "The remaining notes are on the crystal's structure and ground state.", "In our tests on oxides, the gap in r²SCAN with a U missed measured ones by 0.5 eV on average, and was about as often too wide as too narrow.", "r²SCAN+U can choose the wrong magnetic order, or give one to a crystal that really has none."], "caution": "Some of these results are doubtful; see the notes after them.", "values": {"gap_slope_with_pressure_meV_per_GPa": -16.3, "gap_slope_with_log_volume_eV": 1.99, "least_direct_gap_slope_with_log_volume_eV": 1.76, "log_moment_slope_with_log_volume": -0.02, "hydrostatic_bulk_modulus_GPa": 122}, "structure": {"cell": {"a": 5.669, "c": 27.461}, "sites": [["Ba", "6c", 0, 0, 0.1334], ["La", "6c", 0, 0, 0.294], ["Co", "3a", 0, 0, 0], ["W", "6c", 0, 0, 0.4191], ["O", "18h", 0.1543, 0.8457, 0.6281], ["O", "18h", 0.1677, 0.8323, 0.2157]], "relaxed_in": "r²SCAN+U (U = 2.3 eV on Co and 3 eV on W)", "starting_structure": "a calculated one from the Open Quantum Materials Database"}, "ground_state": {"method": "r²SCAN+U", "program": "dft", "energy_above_hull_meV_per_atom": 25, "band_gap_eV": 2.47, "band_gap_with_spin_orbit_eV": 2.44, "magnetic_order": "ferromagnetic", "kind_of_order_is_decided_in_this_method": false}, "notes_on_the_results": {"notes": ["With 2% less and more volume (steps of 0.02 in ln V), and the shape and atoms relaxed, in the same magnetic order, the pressure changes by +2.57 and −2.31 GPa, which is a bulk modulus of 122 GPa. Each 1% of volume changes a by 0.28% and c by 0.45%.", "The r²SCAN+U gap changes by −39 meV when squeezed and by +41 meV when stretched, so dE/d ln V is 1.99 eV and dE/dP is −16.3 meV per GPa.", "The least direct gap changes by −33 meV when squeezed and by +37 meV when stretched, so its dE/d ln V is 1.76 eV and its dE/dP is −14.4 meV per GPa.", "The integral of the spin density's size, which is 0.16 μB per atom, changes by +0.05% when squeezed and by −0.05% when stretched, so d ln m/d ln V is −0.02. The net moment doesn't change.", "A small strain leads to a lower energy, so the structure may be unstable, and these results are for it with its symmetry kept.", "The remaining notes are on the crystal's structure and ground state.", "The magnetic order is undecided, since the lowest states are too close to rank with confidence."]}, "run_times": {"this_property": ["r²SCAN+U relaxation in a fixed cell, 5 runs (19 atoms, 196 k-points, spin-polarised): from 14 s (2 steps) to 44 s (6 steps) on 16 vCPUs (AMD EPYC), summing to 2.9 min.", "r²SCAN+U single point with band energies, 3 runs (19 atoms, 196 k-points, bands at 27 k-points, spin-polarised): 15 to 19 s each on 16 vCPUs (AMD EPYC), summing to 51 s.", "Together these used 60 vCPU-minutes."]}}